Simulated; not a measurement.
{"formula": "Rb3Cu2F7", "space_group": "I4/mmm", "property": "magnetic ordering temperature, exchange couplings and magnons", "method": {"name": "r²SCAN+U (U = 3 eV on Cu) fit to collinear orders' energies, with a classical Monte Carlo", "program": "The DFT code and UppASD 6.0.2", "known_error": "Our tests had too few crystals with such spins to give its error."}, "notes": ["The couplings are from the energies of collinear orders, with the relaxed crystal held. 13 runs were made, in cells of up to 24 atoms. The k-meshes have 32 to 64 points.", "The Curie–Weiss temperature is much rougher than an ordering temperature, and can have the wrong sign where couplings compete.", "With the same couplings, quantum spins S would have mean-field and Curie–Weiss temperatures (S + 1)/S times as large as these classical ones.", "With a U the couplings and magnons may still be too strong. Classical spins order too low, which can hide that in the temperature.", "The remaining notes are on the crystal's structure and ground state.", "In our tests on five chlorides and bromides, the gap in r²SCAN with a U was up to 1.5 eV too narrow. We have tested no fluoride, whose gap may be several eV too narrow.", "r²SCAN+U can choose the wrong magnetic order, or give one to a crystal that really has none."], "caution": "Some of these results are doubtful; see the notes after them.", "values": {"neel_temperature_K": null}, "structure": {"cell": {"a": 4.211, "c": 21.021}, "sites": [["Rb", "2a", 0, 0, 0], ["Rb", "4e", 0, 0, 0.1819], ["Cu", "4e", 0, 0, 0.4071], ["F", "2b", 0, 0, 0.5], ["F", "4e", 0, 0, 0.317], ["F", "8g", 0, 0.5, 0.0929]], "relaxed_in": "r²SCAN+U (U = 3 eV on Cu)", "starting_structure": "a calculated one from the Alexandria database"}, "ground_state": {"method": "r²SCAN+U", "program": "dft", "energy_above_hull_meV_per_atom": 24, "magnetic_order": "antiferromagnetic"}, "notes_on_the_results": {"notes": ["Without a U, this fit gave KCuF₃ five times its measured temperature, so with spins on Cu none of the figures below is given as a value.", "They are fitted to E = −Σ J e·e over pairs of unit vectors, so a positive J favours parallel spins. There are 6 couplings, out to 7.2 Å, which take in those of longer bonds. Of the couplings, 2 are too small to tell from none, and taken as none. The fit misses the energies by 0.06 meV per spin, where those energies span 21 meV per spin. The spins are Cu 1.0 μB, by the orders' net moments.", "The chief couplings in meV, each with the first atom's number of such neighbours and how their spins lie: Cu–Cu −18.0 (1 at 3.91 Å, opposed), −0.8 (4 at 4.21 Å, opposed), −0.12 (4 at 5.74 Å, parallel), −0.24 (4 at 5.96 Å, parallel).", "All of one atom's couplings add up to: Cu +19.7 meV. In such a sum each counts as positive where it favours this order. In the model, parallel spins lie 21 meV per spin above this order, with the structure held.", "In the model this order is stable against every small turn, so no spiral, canting or other order lies lower.", "In a classical Monte Carlo (UppASD) it orders at 3.9 K, against 76 K in mean field. In one direction its order has next to no stiffness, since its layers or chains are hardly coupled or since couplings cancel, and a lone layer or chain of such spins never quite orders. So the Monte Carlo's figure is only an estimate: the temperature at which the order spreads across the finite sample that was simulated, or across one of its layers. Whether and where the real crystal orders would depend on its anisotropy and on quantum fluctuations, which are left out. The Curie–Weiss temperature is −87 K for these classical spins.", "Magnons, by UppASD's linear spin-wave theory without anisotropy: their band is 27 meV wide, and long waves travel at 3.7 km/s in the fastest direction. The long waves' speed in the slowest direction couldn't be settled.", "The remaining notes are on the crystal's structure and ground state.", "In rougher runs, whose k-points may differ, another magnetic order lies only 2.8 meV per Cu above the one that is given, and has a gap in r²SCAN+U that is about 0.5 eV narrower."]}, "run_times": {"this_property": ["r²SCAN+U single point, 9 runs (spin-polarised): from 17 s (12 atoms, 64 k-points) to 70 s (24 atoms, 32 k-points) on 4 vCPUs (Intel Xeon), summing to 5.4 min.", "r²SCAN+U single point, 4 runs (24 atoms, 36 k-points, spin-polarised): 14 to 32 s each on 16 vCPUs (Intel Xeon), summing to 86 s.", "UppASD, classical Heisenberg Monte Carlo temperature scan with the model's ground state and spin waves (4 spins and 26 couplings per cell, supercells of some thousands of spins): 32 s on 16 vCPUs (Intel Xeon).", "Together these used 53 vCPU-minutes."]}}